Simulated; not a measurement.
{"formula": "CeO2", "space_group": "Fm-3m", "property": "the thermal expansion, the Grüneisen parameter, and the volume and bulk modulus when warm", "method": {"name": "quasi-harmonic phonons, starting from the crystal as relaxed in r²SCAN", "program": "The DFT code; the learned potential PET-OMat", "settings": {"functional": "PBEsol", "axes": false}, "run_in": "PBEsol", "by_quantity": ["bulk modulus: PBEsol, Reuss's bound at 300 K, on the crystal relaxed again in that", "Grüneisen parameter, linear thermal expansion: PBEsol, quasi-harmonic to first order, at 300 K, on the crystal relaxed again in that", "heat capacity: PBEsol, quasi-harmonic to first order, at constant pressure, with the electrons' part, if any, at 300 K, on the crystal relaxed again in that", "mean linear thermal expansion: PBEsol, quasi-harmonic to first order, on the crystal relaxed again in that"], "in_general": "Phonons at a few wavevectors are calculated with the crystal pulled and pushed, after relaxing it in the chosen functional. Grüneisen's relation gives the expansion, at the volume of 0 K. Further anharmonicity and magnetic disorder are left out. For 50 simple crystals at 300 K, PBEsol and r²SCAN were typically 5–10% off measurement, and one time in ten a quarter off (Adachi, 2009; Corruccini and Gniewek, 1961; others). The DFT code gives the forces and stresses. Our own scripts take the compliance and the phonons by finite differences, and sum over the modes. Learned potentials, on structures that they relaxed, usually guide the choice of wavevectors and swelling.", "caveats": ["Learned potentials only chose its wavevectors and screened its stability.", "Here the full approximation takes each frequency as a straight line in the strain. In our test on seven cubic crystals, a fifth to a third of its rise over the first-order value came from that simplification.", "This first-order formula was chosen here over the full quasi-harmonic one because it matched measured expansions better, and this crystal may have been among those compared."]}, "values": {"mean_linear_thermal_expansion_at_300_K_by_PBEsol_in_10⁻⁶/K": 10.4, "mean_linear_thermal_expansion_from_300_to_1000_K_by_PBEsol_in_10⁻⁶/K": 11.6, "mean_Grüneisen_parameter_at_300_K_by_PBEsol": 2.25, "thermal_pressure_coefficient_at_300_K_by_PBEsol_in_MPa/K": 5.87, "Reuss_bulk_modulus_at_300_K_by_PBEsol_in_GPa": "183.4 (and 192.3 at 0 K without vibrations)", "heat_capacity_at_constant_pressure_at_300_K_by_PBEsol_in_J/(K·mol_of_atoms)": 21.2, "volume_at_300_K_with_vibrations_by_PBEsol_in_Å³_per_atom": "13.27 (and 13.11 without them)", "mean_linear_thermal_expansion_at_300_K_in_the_full_quasi-harmonic_approximation_by_PBEsol_in_10⁻⁶/K": 11.1, "share_of_the_positive_part_of_the_expansion_at_300_K_that_modes_with_a_negative_Grüneisen_parameter_cancel_by_PBEsol_in_%": 0}, "structure": {"cell": {"a": 5.438}, "sites": [["Ce", "4a", 0, 0, 0], ["O", "8c", 0.25, 0.25, 0.25]], "relaxed_in": "r²SCAN", "starting_structure": "a measured one from the Crystallography Open Database"}, "notes_on_the_results": {"notes": ["Thermal expansion, quasi-harmonic to first order, in the DFT code with PBEsol, after relaxing the crystal again in that method, to 13.11 Å³ per atom. The calculation is without spin, as the crystal had no moments in r²SCAN. The phonons are frozen waves at 5 special wavevectors, in supercells of up to 12 atoms, with the crystal pulled and pushed by up to 0.8%. The wavevectors were chosen by the learned potential PET-OMat, which gives 12.1 × 10⁻⁶/K for the mean coefficient, on a structure that the potential relaxed and DFT didn't. In our tests such a set typically missed a denser one's mean coefficient by 1%, and one time in ten by 4%.", "At 300 K the mean linear coefficient is 10.4 × 10⁻⁶/K. The mean coefficient is 4.9 at 100 K, 8.9 at 200 K, 11.1 at 400 K, 11.5 at 500 K, 11.8 at 700 K, 12.0 at 1000 K and 12.0 at 1300 K, and averages 11.6 from 300 to 1000 K. The modes and the stiffness are kept as at 0 K, so a real crystal's coefficient usually rises further when hot.", "At 300 K the coefficient is the mean Grüneisen parameter, 2.25, times the heat capacity, 2.61 J/(K cm³), over three times the bulk modulus, 187.4 GPa by Reuss's bound, all at the volume that zero-point motion gives at 0 K. The first two multiply to the thermal pressure coefficient, by which the pressure rises at fixed volume: 5.87 MPa/K. The full quasi-harmonic approximation, which lets the crystal soften as it swells, gives 11.1 × 10⁻⁶/K, and in insulators tends to overshoot. Here the full approximation takes each frequency as a straight line in the strain. In our test on seven cubic crystals, a fifth to a third of its rise over the first-order value came from that simplification.", "The lowest third of the modes, at 146 cm⁻¹ on average and with 85% of their kinetic energy on Ce, have a Grüneisen parameter of 2.48, and add 4.4 × 10⁻⁶/K to the mean coefficient. For the middle third (282 cm⁻¹, 87% on O) those are 2.63 and 4.2, and for the highest (458 cm⁻¹, 98% on O) 1.45 and 1.8. In our test, a finer set of wavevectors typically moved such a parameter by under 0.1, but by up to 0.4, and a frequency by up to 6%. No mode at these wavevectors has a negative Grüneisen parameter.", "Zero-point motion changes the static crystal's volume by +0.69%, and warming to 300 K by a further +0.57%, which makes 13.27 Å³ per atom. That takes the bulk modulus from the static crystal's 192.3 GPa to 183.4. The heat capacity at 300 K is 20.7 J/(K·mol of atoms) at constant volume, and 21.2 at constant pressure.", "The calculated modes' frequencies follow, in cm⁻¹ at the volume of 0 K, with each one's Grüneisen parameter under an even pressure in brackets. At q = (1/4, 1/4, 1/4), which stands for 12.5% of the zone: 2 × 86 (1.21), 146 (2.51), 2 × 290 (2.71), 2 × 409 (1.61), 409 (1.49), 517 (1.40). At q = (1/2, 0, 0), which stands for 12.5% of the zone: 2 × 84 (2.80), 188 (1.34), 2 × 251 (3.30), 331 (2.07), 2 × 434 (1.49), 546 (1.32). At q = (3/4, 1/4, 1/4), which stands for 37.5% of the zone: 121 (2.51), 151 (2.48), 203 (2.74), 243 (3.15), 272 (2.79), 289 (2.04), 413 (1.56), 434 (1.37), 544 (1.28). At q = (1/2, 1/2, 0), which stands for 25.0% of the zone: 116 (2.00), 140 (2.57), 187 (2.34), 228 (3.76), 342 (1.80), 346 (1.96), 356 (1.94), 442 (1.31), 529 (1.35). At W, which stands for 12.5% of the zone: 132 (3.07), 2 × 194 (2.26), 197 (4.47), 203 (4.11), 2 × 356 (1.71), 459 (1.33), 552 (1.27). Here q is in the reciprocal axes of the conventional cell.", "In DFT the crystal is stable at the wavevectors that were calculated, near the volume that zero-point motion gives it, and hasn't been tested elsewhere. It is stable throughout the zone in the learned potential PET-OMat, on a structure that the potential relaxed and DFT didn't. Left out are defects, melting and other changes of phase, and any anharmonicity beyond the modes' shift with strain."], "on_the_method": {"caveats": ["The wavevectors were chosen by the learned potential PET-OMat, which gives 12.1 × 10⁻⁶/K for the mean coefficient, on a structure that the potential relaxed and DFT didn't. In our tests such a set typically missed a denser one's mean coefficient by 1%, and one time in ten by 4%.", "For the middle third (282 cm⁻¹, 87% on O) those are 2.63 and 4.2, and for the highest (458 cm⁻¹, 98% on O) 1.45 and 1.8. In our test, a finer set of wavevectors typically moved such a parameter by under 0.1, but by up to 0.4, and a frequency by up to 6%."]}}, "run_times": {"this_calculation": ["PBEsol single point, 26 runs: from 1 s (3 atoms, 6×6×6 k-mesh) to 30 s (12 atoms, 128 k-points) on 4 vCPUs, summing to 5.2 min.", "PBEsol relaxation (3 atoms, 6×6×6 k-mesh, 5 steps): 2 s on 4 vCPUs (Intel Xeon).", "The learned potential PET-OMat, relaxation, and quasi-harmonic phonons in supercells (3-atom unit cell): 40 s on 4 vCPUs (AMD EPYC).", "Together these used 24 vCPU-minutes."]}}